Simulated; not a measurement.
{"formula": "BaLaAgTe2Se", "space_group": "Cmcm", "property": "phonon spectrum", "method": {"name": "harmonic phonons by finite displacements in r²SCAN+rVV10", "program": "The DFT code for the forces and phonopy 4.13 for the interpolation, with our own scripts for the force constants and sums", "known_error": "In our tests of r²SCAN on insulators without moments, the highest optical frequency at Γ, without any longitudinal shift, was typically 1.3% from the measured one (91 crystals) and the entropy at 298 K 1.2% (62), with nine in ten within about 6 and 4%, but one soft polar mode was 30% too low."}, "notes": ["The force constants are from frozen waves at 6 distinct wavevectors, on a superlattice that is at least 9 Å across.", "The LO–TO splitting is from Born charges and ε∞ found by perturbation theory with r²SCAN.", "The optical frequencies at Γ are without the shift of the longitudinal modes.", "On a superlattice under 10 Å across the displacements may be off by 5% or more, since it has few of the long waves on which they rest.", "The sums over the modes are given whether or not the crystal survives to each temperature, and leave out anharmonicity and thermal expansion.", "An instability between the calculated wavevectors could be missed, as could a weak one to a uniform strain.", "The Debye temperature is that of a Debye spectrum with the same mean frequency, and can lie far from the usual one, which rests on the sound waves.", "The dispersion's lines are in the reciprocal axes of the conventional cell, and run from Γ up to the wave that doubles the primitive cell. A point with * is interpolated, which is least sure for the lowest branches, and can make a real mode imaginary. At ζ = 0 the longitudinal modes have their shift for that direction. On a superlattice under 10 Å across, a low mode with * can be off by half or more, as one was in our test of HfVGe.", "Wavevectors q are in the reciprocal axes of the conventional cell. After ≡ comes the shortest equivalent one.", "The values leave out spin–orbit coupling.", "The remaining notes are on the crystal's structure and ground state.", "r²SCAN+rVV10 puts Cu's and Ag's filled d levels too high, so such a compound's gap is typically 0.6 to 1.1 eV too narrow, and can close.", "With spin–orbit coupling a gap in r²SCAN+rVV10 is usually too narrow, so it needn't be nearer the real one than the gap without."], "structure": {"cell": {"a": 4.563, "b": 14.907, "c": 11.25}, "sites": [["Ag", "4c", 0, 0.4738, 0.25], ["Ba", "4c", 0, 0.7347, 0.25], ["La", "4a", 0, 0, 0], ["Te", "8f", 0, 0.3538, 0.0596], ["Se", "4c", 0, 0.0745, 0.25]], "relaxed_in": "r²SCAN+rVV10", "starting_structure": "a calculated one from the Open Quantum Materials Database"}, "values": {"has_imaginary_modes": false, "highest_frequency_cm-1": 179, "optical_frequencies_at_gamma_cm-1": [46, 48, 48, 55, 56, 63, 66, 66, 71, 72, 75, 77, 81, 87, 92, 98, 104, 108, 110, 111, 114, 116, 128, 132, 136, 136, 137, 140, 140, 144, 147, 152, 160], "highest_longitudinal_frequency_at_gamma_cm-1": 179, "frequencies_at_zone_boundary_cm-1": {"q = (0, 0, 1/2)": [27, 27, 28, 28, 45, 45, 56, 56, 61, 61, 71, 71, 78, 78, 83, 83, 90, 90, 95, 95, 108, 108, 112, 112, 129, 129, 135, 135, 136, 136, 139, 139, 144, 144, 174, 174], "q = (1, 0, 0) ≡ (0, 1, 0)": [35, 39, 40, 44, 46, 46, 46, 49, 52, 56, 66, 67, 74, 75, 80, 83, 87, 89, 96, 105, 111, 113, 114, 116, 118, 128, 129, 132, 136, 138, 141, 145, 145, 152, 157, 170], "q = (1, 0, 1/2) ≡ (0, 1, 1/2)": [37, 37, 44, 44, 46, 46, 47, 47, 57, 57, 70, 70, 74, 74, 79, 79, 93, 93, 96, 96, 109, 109, 112, 112, 124, 124, 130, 130, 135, 135, 137, 137, 160, 160, 164, 164], "q = (1/2, 1/2, 0)": [49, 52, 55, 56, 56, 57, 62, 63, 65, 67, 70, 71, 71, 72, 78, 91, 92, 92, 105, 105, 109, 115, 115, 118, 119, 128, 131, 132, 137, 140, 144, 145, 147, 148, 154, 158], "q = (1/2, 1/2, 1/2)": [51, 51, 54, 54, 59, 59, 63, 63, 69, 69, 70, 70, 74, 74, 83, 83, 93, 93, 106, 106, 107, 107, 117, 117, 124, 124, 131, 131, 138, 138, 143, 143, 154, 154, 154, 154]}, "dispersion_cm-1": {"(ζ, 0, 0)": {"ζ = 0": [0, 0, 0, 46, 48, 48, 55, 56, 63, 66, 66, 71, 72, 75, 77, 81, 87, 92, 98, 104, 108, 110, 111, 116, 128, 128, 132, 136, 136, 140, 141, 144, 147, 152, 160, 169], "ζ = 1/2*": [52, 53, 53, 54, 56, 58, 62, 63, 65, 66, 70, 70, 72, 74, 78, 85, 92, 100, 102, 105, 109, 115, 116, 118, 119, 128, 131, 132, 137, 140, 145, 145, 146, 148, 154, 158], "ζ = 1": [35, 39, 40, 44, 46, 46, 46, 49, 52, 56, 66, 67, 74, 75, 80, 83, 87, 89, 96, 105, 111, 113, 114, 116, 118, 128, 129, 132, 136, 138, 141, 145, 145, 152, 157, 170]}, "(0, ζ, 0)": {"ζ = 0": [0, 0, 0, 46, 48, 48, 55, 56, 63, 66, 67, 71, 72, 75, 77, 81, 92, 97, 98, 104, 110, 111, 111, 114, 116, 131, 132, 136, 136, 137, 140, 141, 147, 148, 160, 170], "ζ = 1/2*": [20, 24, 33, 43, 47, 49, 50, 53, 56, 60, 66, 66, 75, 76, 77, 85, 90, 95, 97, 104, 110, 111, 114, 114, 117, 129, 131, 132, 136, 138, 141, 145, 146, 149, 159, 170], "ζ = 1": [35, 39, 40, 44, 46, 46, 46, 49, 52, 56, 66, 67, 74, 75, 80, 83, 87, 89, 96, 105, 111, 113, 114, 116, 118, 128, 129, 132, 136, 138, 141, 145, 145, 152, 157, 170]}, "(0, 0, ζ)": {"ζ = 0": [0, 0, 0, 46, 48, 48, 55, 56, 63, 66, 66, 71, 72, 75, 77, 85, 87, 92, 98, 104, 108, 110, 111, 114, 128, 128, 132, 136, 136, 137, 140, 141, 144, 152, 160, 179], "ζ = 1/4*": [14, 14, 26, 39, 39, 53, 56, 58, 58, 63, 67, 75, 75, 75, 78, 85, 86, 93, 97, 101, 107, 110, 111, 113, 129, 129, 133, 136, 136, 137, 139, 141, 142, 147, 167, 178], "ζ = 1/2": [27, 27, 28, 28, 45, 45, 56, 56, 61, 61, 71, 71, 78, 78, 83, 83, 90, 90, 95, 95, 108, 108, 112, 112, 129, 129, 135, 135, 136, 136, 139, 139, 144, 144, 174, 174]}}, "density_of_states": {"bin_width_cm-1": 10, "percent_of_modes": [0, 0, 1, 2, 5, 12, 10, 9, 6, 8, 6, 7, 5, 11, 9, 4, 2, 0]}, "mean_frequency_cm-1": 97, "mean_frequency_by_element_cm-1": {"Ag": 81, "Ba": 77, "La": 105, "Te": 96, "Se": 130}, "debye_temperature_of_the_mean_frequency_K": 187, "widest_gap_cm-1": 0, "zero_point_energy_meV_per_atom": 18.1, "vibrational_free_energy_meV_per_atom": {"50 K": 17, "100 K": 9, "200 K": -22, "298 K": -64, "600 K": -238, "1000 K": -529}, "vibrational_entropy_J_per_K_mol_atoms": {"50 K": 8.5, "100 K": 20.8, "200 K": 36.5, "298 K": 46.1, "600 K": 63.4, "1000 K": 76.1}, "isochoric_heat_capacity_J_per_K_mol_atoms": {"50 K": 13.8, "100 K": 20.9, "200 K": 23.8, "298 K": 24.4, "600 K": 24.8, "1000 K": 24.9}, "isochoric_specific_heat_at_298_K_J_per_g_K": 0.204, "mean_on_site_force_constant_N_per_m": {"Ag": 50, "Ba": 52, "La": 102, "Te": 77, "Se": 84}, "rms_displacement_along_one_axis_at_298_K_Å": {"Ag": 0.131, "Ba": 0.112, "La": 0.095, "Te": 0.103, "Se": 0.1}, "rms_displacement_along_one_axis_at_0_K_Å": {"Ag": 0.048, "Ba": 0.042, "La": 0.037, "Te": 0.04, "Se": 0.044}, "rms_displacement_by_axis_at_298_K_Å": {"Ag": {"a": 0.14, "b": 0.132, "c": 0.12}, "Ba": {"a": 0.101, "b": 0.112, "c": 0.123}, "La": {"a": 0.088, "b": 0.104, "c": 0.091}, "Te": {"a": 0.102, "b": 0.1, "c": 0.107}, "Se": {"a": 0.098, "b": 0.108, "c": 0.093}}}, "ground_state": {"method": "r²SCAN+rVV10", "program": "dft", "energy_above_hull_meV_per_atom": 0, "magnetic_order": "none"}, "notes_on_the_results": {"notes": ["The zone's boundary is listed only where a wave doubles the cell. The softest mode there has 37% of its kinetic energy on Te, 20% on Ba, 19% on La, 14% on Ag and 10% on Se, and moves the atoms mostly along b.", "The spectrum has no gap wider than 6 cm⁻¹."]}, "run_times": {"this_property": ["r²SCAN+rVV10 single point (12 atoms, 96 k-points): 35 s on 4 vCPUs (AMD EPYC).", "r²SCAN+rVV10 single point, 55 runs: from 16 s (12 atoms, 96 k-points) to 60 s (24 atoms, 48 k-points) on 16 vCPUs (AMD EPYC), summing to 38 min.", "r²SCAN DFPT permittivity and Born charges with their ground state (12 atoms, 48 k-points, further k-points of its own for the field's response): 55 s on 16 vCPUs (AMD EPYC).", "phonopy, phonon spectrum and thermal properties from given force constants (12 atoms): 3 s on 4 vCPUs (AMD EPYC).", "phonopy, phonon density of states from given force constants (12 atoms): 2 s on 4 vCPUs (AMD EPYC).", "phonopy, phonon dispersion from given force constants (12 atoms): 2 s on 4 vCPUs (AMD EPYC).", "Together these used 10 vCPU-hours."]}}